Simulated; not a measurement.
{"formula": "Ag7PbP3S12", "space_group": "P2_1/c", "property": "relaxed structure and ground state", "method": {"name": "PBE+D3", "program": "dft", "in_general": "The crystal is relaxed with density functional theory in a plane-wave PAW code, using PBE+D3, with spin. That is PBE, a GGA functional, with the D3(BJ) correction for dispersion forces. DFT starts from a learned potential's guess (PET-MAD or PET-OMat) where that lies near the starting structure, and from the starting structure too where the guess goes far. A few collinear magnetic orders are tried wherever a moment survives, and the relaxation keeps the starting symmetry unless such an order lowers it. All this is at 0 K, for perfectly ordered crystals, without zero-point energy, spin–orbit coupling or a Hubbard U.", "caveats": ["Spin–orbit coupling, which is left out, may narrow this gap. In our tests on 186 insulators with lead, pooled over methods from PBE and r²SCAN to hybrids and G₀W₀, it took 0.3 eV off the gap in the median, and up to 1.4."]}, "structure": {"cell": {"a": 10.729, "b": 9.73, "c": 21.049, "beta": 118.92}, "sites": [["Ag", "4e", 0.019, 0.1084, 0.4273], ["Ag", "4e", 0.0373, 0.6062, 0.5625], ["Ag", "4e", 0.3266, 0.1156, 0.2438], ["Ag", "4e", 0.3324, 0.7086, 0.082], ["Ag", "4e", 0.3543, 0.6464, 0.9149], ["Ag", "4e", 0.3775, 0.512, 0.5301], ["Ag", "4e", 0.3884, 0.097, 0.7577], ["Pb", "4e", 0.0625, 0.525, 0.2808], ["P", "4e", 0.0245, 0.7468, 0.4148], ["P", "4e", 0.3116, 0.7441, 0.7299], ["P", "4e", 0.3341, 0.2472, 0.4061], ["S", "4e", 0.0888, 0.2449, 0.6967], ["S", "4e", 0.1177, 0.2514, 0.0468], ["S", "4e", 0.1166, 0.2348, 0.3508], ["S", "4e", 0.1374, 0.5611, 0.4331], ["S", "4e", 0.1764, 0.6005, 0.9589], ["S", "4e", 0.1926, 0.7096, 0.7812], ["S", "4e", 0.2417, 0.5809, 0.1652], ["S", "4e", 0.2853, 0.5835, 0.6583], ["S", "4e", 0.3801, 0.0633, 0.8732], ["S", "4e", 0.4038, 0.2511, 0.0156], ["S", "4e", 0.4293, 0.0901, 0.3787], ["S", "4e", 0.4795, 0.2454, 0.193]], "relaxed_in": "PBE+D3", "starting_structure": "a measured one from the Crystallography Open Database", "before_relaxation": {"space_group": "P2_1/c", "cell": {"a": 10.74, "b": 9.899, "c": 21.078, "beta": 118.68}, "sites": [["Ag", "4e", 0.0198, 0.1054, 0.4298], ["Ag", "4e", 0.0321, 0.6089, 0.5712], ["Ag", "4e", 0.3215, 0.1099, 0.2414], ["Ag", "4e", 0.3365, 0.6953, 0.0858], ["Ag", "4e", 0.3581, 0.6426, 0.9187], ["Ag", "4e", 0.3824, 0.5097, 0.5307], ["Ag", "4e", 0.3886, 0.1053, 0.7566], ["Pb", "4e", 0.0662, 0.5434, 0.2809], ["P", "4e", 0.0272, 0.7434, 0.417], ["P", "4e", 0.3133, 0.7493, 0.732], ["P", "4e", 0.3305, 0.2486, 0.4052], ["S", "4e", 0.0863, 0.2434, 0.6935], ["S", "4e", 0.1126, 0.2418, 0.0444], ["S", "4e", 0.115, 0.2376, 0.3516], ["S", "4e", 0.1424, 0.567, 0.4332], ["S", "4e", 0.173, 0.6031, 0.9599], ["S", "4e", 0.1973, 0.7095, 0.7837], ["S", "4e", 0.2389, 0.5788, 0.1696], ["S", "4e", 0.286, 0.5947, 0.66], ["S", "4e", 0.3788, 0.0693, 0.8726], ["S", "4e", 0.4021, 0.2494, 0.0137], ["S", "4e", 0.4211, 0.092, 0.3771], ["S", "4e", 0.4795, 0.2376, 0.1927]]}}, "values": {"volume_Å3_per_atom": 20.91, "density_g_per_cm3": 4.97, "formation_energy_eV_per_atom": -0.229, "band_gap_eV": 1.63, "least_direct_gap_eV": 1.63, "magnetic_order": "none"}, "measured": ["The calculation began from the structure of COD 4344998 (Fan et al., Inorganic Chemistry, 2017, doi:10.1021/acs.inorgchem.6b02667)."], "notes_on_the_results": {"notes": ["Relaxed Ag₇PbP₃S₁₂: space group P2_1/c, 92 atoms in the primitive cell, 20.91 Å³ per atom, 4.97 g/cm³", "Neighbours: Ag1 and Ag3 have 4 S at 2.51 to 2.67 Å and 1 Ag at 2.86 to 2.87 Å [AgS₄, with angles of 90 to 126°]. Ag2 has 5 S (3 at 2.45 to 2.52 and 2 at 3.37 to 3.41 Å) and 2 Ag at 2.87 and 3.13 Å [1 more S at 3.64 Å]. Ag4 has 4 S at 2.54 to 2.78 Å and 1 Ag at 3.05 Å [AgS₄, with angles of 75, 102, 125 and 133°]. Ag5 has 4 S at 2.49 to 2.67 Å [AgS₄, with angles of 92 to 128°]. Ag6 has 5 S (3 at 2.44 to 2.61 and 2 at 3.36 to 3.40 Å) and 1 Ag at 3.05 Å [1 more S at 3.74 Å]. Ag7 has 5 S (3 at 2.50 to 2.54 and 2 at 3.07 to 3.17 Å) and 1 Ag at 2.86 Å [1 more S at 3.57 Å]. Pb has 8 S at 2.92 to 3.31 Å [1 more S at 3.80 Å]. P1, P2 and P3 have 4 S at 2.04 to 2.11 Å. S1 and S3 have 1 P at 2.05 to 2.06 Å, 2 Ag (1 at 2.61 to 2.62 and 1 at 3.17 to 3.37 Å) and 2 Pb at 2.94 to 3.25 Å. S2, S10 and S12 have 1 P at 2.04 to 2.05 Å and 2 Ag at 2.49 to 2.67 Å. S4 has 1 P at 2.11 Å, 2 Ag at 2.44 and 2.52 Å and 1 Pb at 2.92 Å. S5, S7 and S11 have 1 P at 2.06 to 2.08 Å and 3 Ag at 2.51 to 2.68 Å. S6 has 1 P at 2.06 Å, 1 Ag at 2.57 Å (P–S–Ag 111°) and 2 Pb at 2.93 and 3.31 Å. S8 has 1 P at 2.09 Å and 5 Ag at 2.45 to 3.36 Å. S9 has 1 P at 2.11 Å, 3 Ag (1 at 2.46, 1 at 2.50 and 1 at 3.40 Å) and 1 Pb at 3.12 Å. The shortest Ag–P distance is 3.26 Å and Ag–Pb 3.94 Å.", "DFT ends in this structure both from the starting structure and from a learned potential's guess.", "Formation energy: −0.229 eV per atom, from fcc Ag (space group Fm-3m), fcc Pb (space group Fm-3m), black P (space group Cmce; measured enthalpies usually start from red P or else from white P, which lies higher) and orthorhombic S₈ (space group Fddd).", "Magnetism: no moments survive from a start with parallel spins.", "Band gap (PBE+D3): 1.63 eV, direct, at the zone-boundary point k = (0.5, 0, 0). The valence bands are as high at a point near k = (0.16, 0, 0.08), to within 0.01 eV. Spin–orbit coupling, which is left out, may narrow this gap. In our tests on 186 insulators with lead, pooled over methods from PBE and r²SCAN to hybrids and G₀W₀, it took 0.3 eV off the gap in the median, and up to 1.4. Here k is in the reciprocal axes of the conventional cell."]}, "run_times": {"this_calculation": ["The learned potential PET-MAD, first guess at the structure, which DFT may not use (92 atoms): 18 s on 4 vCPUs (Intel Xeon).", "PBE+D3 single point, 3 runs (92 atoms): from 35 s (8 k-points, spin-polarised) to 2.2 min (24 k-points) on 16 vCPUs, summing to 3.8 min.", "PBE+D3 relaxation, 2 runs (92 atoms): 1.9 min (4 k-points, 7 steps) and 3.0 min (8 k-points, 8 steps) on 16 vCPUs.", "PBE+D3 single point with band energies, 2 runs (92 atoms, 8 k-points): 46 s (bands at 23 k-points) and 74 s (bands at 39 k-points) on 16 vCPUs (AMD EPYC).", "s-dftd3, D3 dispersion energies at several volumes (92 atoms): 2 s on 4 vCPUs (AMD EPYC).", "Together these used 2.9 vCPU-hours."]}}